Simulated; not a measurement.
{"material": "amorphous Zr₀.₉Hf₀.₁O₁.₇₁N₀.₁₉ on AlGaAs₂", "family": "amorphous insulators on silicon, germanium and other cubic channels", "design": {"channel": "AlGaAs2", "host": "Zr", "guest": "Hf", "share": 0.1, "nitrogen": 0.1}, "what": "one periodic stack of amorphous Zr₀.₉Hf₀.₁O₁.₇₁N₀.₁₉ and AlGaAs₂(001), with two interfaces", "formula": "Al24Ga24Hf4Zr40As40N10O85", "method": "A stack is periodic, with two abrupt interfaces on AlGaAs₂(001), and has no native oxide, interlayer, hydrogen or fixed charge. Both of the channel's faces end in Al and Ga. The insulator has just enough extra anions to take the electrons of the faces' cut bonds. The channel is an unstrained, ordered cell of eight atoms, and not a random alloy. The insulator was melted and quenched between the faces by the learned potential PET-MAD, with every mass set to 25 u, under restraints that keep the channel whole, its back bonds free of anions, the anions apart and the film unpolarised. Then r²SCAN relaxed it for up to about eight steps at one k-point, with the channel's inner planes held, and lined up the two sides by the potentials at their atoms. The insulator's edges are medians over 6 cells of the glass alone, which PET-MAD quenched and r²SCAN relaxed. They are from PBE0 with 1/ε∞ of exact exchange, in one snapshot of PET-MAD's zero-point and 300 K vibrations. The channel's edges are HSE06's at r²SCAN's lattice, with the valence edge raised as spin–orbit coupling raises r²SCAN's. The code is our DFT code, but for the channel's lattice and spin–orbit shift and the glass's ε∞, which are VASP's.", "check_against_measurements": {"summary": "This method failed its check, against internal photoemission from one group on 12 channels and photoemission from seven groups on silicon. Between channels, a change in the insulator's conduction edge over the channel's valence edge was 0.68 eV off (root mean square), where 0.5 was allowed and predicting no change gives 0.70. A change of insulator was 0.69 eV off for electrons, against 0.64, and 0.87 for holes, against 0.92. Without silica, both were about twice as far off as predicting no change. Against internal photoemission, the conduction edges of insulators other than silica lay 0.5 eV too low on silicon, on average, and 0.5 eV too high on germanium. Barriers for holes were 0.7 eV too high on average, and Al₂O₃'s and HfO₂'s on silicon 0.9 to 2.3 eV too high. Nine of the alloy channels weren't compared, SiGe among them. The channel's gap, which the barrier for electrons subtracts, is unchecked, as are the density, the permittivity and the bonds.", "properties": {}}, "caveats": ["The potential feels no long-range field, and it sets where the ions near the interface end up, and so the interface's dipole. Melting eight pairs again in r²SCAN moved their mean barriers by up to 0.7 eV, and the standard errors leave that out.", "A stack has a gap if r²SCAN gives it over 0.3 eV at its one k-point. The others are averaged in, and the mean is unsound if they are the majority.", "By our own rule, a cell is partly crystallised if its cations' strongest Bragg peak is over half a perfect crystal's. Glassy ones have 0.15 to 0.4 of it, and some lie between.", "The hybrid's gaps of these glasses can miss those of real films by about 2 eV either way. Silica's is 9.9 eV against a measured 8.9 (Afanas'ev and Stesmans, 2000)."], "this_stack": {"electron_barrier_ev": 0.854, "hole_barrier_ev": 2.134, "r2scan_gap_at_one_k_point_ev": 1.931}, "mean_of_all_stacks": {"electron_barrier_ev": 0.636, "hole_barrier_ev": 2.348, "percent_with_a_gap": 100.0}, "partly_crystallised": false, "strongest_bragg_peak_of_the_cations": 0.246, "mean_atom_of_the_channel_faces": {"bonds_to_insulator_anions": 2.125, "bonds_to_insulator_cations": 0.0, "bonds_along_the_face": 0.0, "share_with_under_four_bonds": 0.125}, "largest_force_left_ev_angstrom": 0.082, "quench_ps": 13.8, "structure_from_learned_potential": {"lattice_angstrom": [[11.347, 0.0, 0.0], [0.0, 11.347, 0.0], [0.0, 0.0, 30.619]], "sites_fractional": [["Al", 0.9927, 0.9897, 0.4745], ["Ga", 0.2674, 0.2501, 0.4603], ["Al", 0.0426, 0.5188, 0.4664], ["Ga", 0.2406, 0.7507, 0.4557], ["Al", 0.5462, 0.0163, 0.4782], ["Ga", 0.7353, 0.2151, 0.4468], ["Al", 0.5086, 0.41, 0.4894], ["Ga", 0.7759, 0.764, 0.4609], ["As", 0.1372, 0.3784, 0.4164], ["As", 0.3914, 0.1127, 0.419], ["As", 0.1184, 0.888, 0.4159], ["As", 0.3849, 0.6161, 0.4234], ["As", 0.618, 0.3769, 0.4196], ["As", 0.8957, 0.1172, 0.414], ["As", 0.6241, 0.8755, 0.4203], ["As", 0.8882, 0.6198, 0.4199], ["Al", 0.0074, 0.2572, 0.3704], ["Ga", 0.2556, 0.0044, 0.3711], ["Al", 0.0014, 0.7523, 0.3708], ["Ga", 0.258, 0.5061, 0.3717], ["Al", 0.4965, 0.2471, 0.3708], ["Ga", 0.7505, 0.9975, 0.3711], ["Al", 0.4979, 0.7483, 0.374], ["Ga", 0.7529, 0.5034, 0.3726], ["As", 0.1246, 0.125, 0.3243], ["As", 0.3754, 0.375, 0.3243], ["As", 0.1246, 0.625, 0.3243], ["As", 0.3754, 0.875, 0.3243], ["As", 0.6246, 0.125, 0.3243], ["As", 0.8754, 0.375, 0.3243], ["As", 0.6246, 0.625, 0.3243], ["As", 0.8754, 0.875, 0.3243], ["Al", 0.0, 0.0, 0.2779], ["Ga", 0.25, 0.25, 0.2779], ["Al", 0.0, 0.5, 0.2779], ["Ga", 0.25, 0.75, 0.2779], ["Al", 0.5, 0.0, 0.2779], ["Ga", 0.75, 0.25, 0.2779], ["Al", 0.5, 0.5, 0.2779], ["Ga", 0.75, 0.75, 0.2779], ["As", 0.1246, 0.375, 0.2316], ["As", 0.3754, 0.125, 0.2316], ["As", 0.1246, 0.875, 0.2316], ["As", 0.3754, 0.625, 0.2316], ["As", 0.6246, 0.375, 0.2316], ["As", 0.8754, 0.125, 0.2316], ["As", 0.6246, 0.875, 0.2316], ["As", 0.8754, 0.625, 0.2316], ["Al", 0.0, 0.25, 0.1853], ["Ga", 0.25, 0.0, 0.1853], ["Al", 0.0, 0.75, 0.1853], ["Ga", 0.25, 0.5, 0.1853], ["Al", 0.5, 0.25, 0.1853], ["Ga", 0.75, 0.0, 0.1853], ["Al", 0.5, 0.75, 0.1853], ["Ga", 0.75, 0.5, 0.1853], ["As", 0.1246, 0.125, 0.139], ["As", 0.3754, 0.375, 0.139], ["As", 0.1246, 0.625, 0.139], ["As", 0.3754, 0.875, 0.139], ["As", 0.6246, 0.125, 0.139], ["As", 0.8754, 0.375, 0.139], ["As", 0.6246, 0.625, 0.139], ["As", 0.8754, 0.875, 0.139], ["Al", 0.0027, 0.9976, 0.091], ["Ga", 0.2453, 0.2475, 0.0908], ["Al", 0.9971, 0.501, 0.0932], ["Ga", 0.2407, 0.7578, 0.0913], ["Al", 0.4934, 0.0085, 0.0922], ["Ga", 0.7386, 0.2584, 0.0939], ["Al", 0.4981, 0.5028, 0.0914], ["Ga", 0.7553, 0.7449, 0.0907], ["As", 0.1119, 0.3722, 0.0451], ["As", 0.3643, 0.1203, 0.0413], ["As", 0.1105, 0.8687, 0.0385], ["As", 0.3716, 0.6351, 0.048], ["As", 0.6101, 0.3698, 0.0414], ["As", 0.8756, 0.1396, 0.0512], ["As", 0.6214, 0.8837, 0.0459], ["As", 0.8863, 0.6239, 0.044], ["Al", 0.961, 0.2772, 0.9974], ["Ga", 0.2515, 0.9726, 0.9911], ["Al", 0.0133, 0.7346, 0.9792], ["Ga", 0.2348, 0.5123, 0.0062], ["Al", 0.4374, 0.2851, 0.9959], ["Ga", 0.7332, 0.0367, 0.0092], ["Al", 0.4709, 0.7811, 0.0021], ["Ga", 0.7651, 0.4812, 0.0047], ["O", 0.7951, 0.5099, 0.5702], ["Zr", 0.8175, 0.1837, 0.6339], ["O", 0.2742, 0.9982, 0.8522], ["O", 0.6421, 0.6445, 0.6022], ["O", 0.5859, 0.9906, 0.7155], ["O", 0.5067, 0.7296, 0.7604], ["Zr", 0.3103, 0.4075, 0.8044], ["Zr", 0.7984, 0.5487, 0.7602], ["O", 0.5174, 0.8163, 0.6396], ["Zr", 0.8154, 0.6994, 0.5794], ["N", 0.274, 0.2277, 0.8714], ["O", 0.0042, 0.538, 0.8922], ["O", 0.682, 0.5437, 0.7107], ["O", 0.1047, 0.956, 0.5193], ["O", 0.7311, 0.5467, 0.9494], ["O", 0.3004, 0.9318, 0.6711], ["O", 0.9577, 0.3067, 0.884], ["O", 0.5098, 0.5356, 0.5262], ["O", 0.6705, 0.2916, 0.6001], ["O", 0.2544, 0.769, 0.8782], ["O", 0.0556, 0.8782, 0.6882], ["O", 0.2369, 0.7909, 0.7542], ["O", 0.6833, 0.7875, 0.6948], ["Hf", 0.2776, 0.2983, 0.7105], ["O", 0.0996, 0.3095, 0.5758], ["O", 0.645, 0.463, 0.8023], ["Zr", 0.0405, 0.4033, 0.8371], ["O", 0.9002, 0.475, 0.8104], ["Zr", 0.8433, 0.4736, 0.9036], ["Zr", 0.5892, 0.1683, 0.5555], ["O", 0.4228, 0.6562, 0.6816], ["O", 0.7072, 0.8635, 0.5948], ["O", 0.155, 0.7888, 0.6014], ["O", 0.796, 0.637, 0.8781], ["O", 0.8781, 0.8856, 0.4799], ["O", 0.7913, 0.0902, 0.8651], ["O", 0.8625, 0.7651, 0.9624], ["Zr", 0.0625, 0.1373, 0.5529], ["O", 0.5406, 0.1487, 0.8698], ["O", 0.427, 0.2369, 0.9411], ["Zr", 0.1187, 0.1959, 0.9133], ["Hf", 0.5929, 0.6398, 0.6679], ["N", 0.7315, 0.6969, 0.7894], ["Zr", 0.5325, 0.8119, 0.5723], ["O", 0.552, 0.7324, 0.9566], ["O", 0.4408, 0.2451, 0.591], ["O", 0.9048, 0.3172, 0.6062], ["Zr", 0.7866, 0.9532, 0.5366], ["O", 0.6002, 0.9281, 0.5245], ["Zr", 0.333, 0.3842, 0.9126], ["O", 0.3824, 0.5799, 0.7998], ["O", 0.1842, 0.1442, 0.7094], ["Zr", 0.0661, 0.3221, 0.6471], ["O", 0.4303, 0.1936, 0.6912], ["Zr", 0.9701, 0.4555, 0.5669], ["N", 0.2324, 0.0994, 0.5863], ["Zr", 0.1889, 0.949, 0.7296], ["N", 0.3903, 0.9247, 0.5855], ["Zr", 0.4863, 0.1103, 0.755], ["O", 0.2055, 0.6728, 0.6796], ["Zr", 0.3316, 0.653, 0.7388], ["O", 0.7247, 0.3362, 0.8859], ["O", 0.6021, 0.3322, 0.5258], ["O", 0.7242, 0.8556, 0.8829], ["Zr", 0.0285, 0.2116, 0.743], ["O", 0.0783, 0.7882, 0.9283], ["O", 0.7488, 0.0956, 0.5749], ["O", 0.0327, 0.4995, 0.6343], ["O", 0.8944, 0.1902, 0.785], ["N", 0.0815, 0.044, 0.7759], ["Hf", 0.8297, 0.7803, 0.8384], ["O", 0.5551, 0.0797, 0.6254], ["Zr", 0.0312, 0.6448, 0.674], ["Zr", 0.3168, 0.7735, 0.6365], ["O", 0.718, 0.1052, 0.9564], ["N", 0.3704, 0.2508, 0.7768], ["O", 0.5483, 0.9608, 0.7984], ["Zr", 0.3602, 0.0629, 0.6291], ["O", 0.3564, 0.4132, 0.9827], ["O", 0.125, 0.609, 0.9734], ["Zr", 0.9308, 0.0429, 0.8159], ["O", 0.6147, 0.1943, 0.789], ["O", 0.9799, 0.6383, 0.5578], ["Zr", 0.236, 0.1365, 0.8076], ["O", 0.9038, 0.7338, 0.6398], ["Zr", 0.2926, 0.9966, 0.533], ["O", 0.2518, 0.4814, 0.5588], ["Zr", 0.6282, 0.9983, 0.8539], ["O", 0.8626, 0.3734, 0.9686], ["Zr", 0.9588, 0.9161, 0.6371], ["O", 0.4484, 0.3994, 0.8547], ["O", 0.3615, 0.8519, 0.9705], ["O", 0.2001, 0.4853, 0.8538], ["Zr", 0.2807, 0.2965, 0.5606], ["O", 0.9226, 0.0839, 0.5154], ["O", 0.299, 0.4656, 0.7383], ["Zr", 0.5538, 0.2783, 0.652], ["O", 0.3984, 0.6822, 0.5834], ["Hf", 0.645, 0.94, 0.6563], ["O", 0.8133, 0.9984, 0.6599], ["O", 0.4475, 0.0881, 0.5171], ["O", 0.0458, 0.0786, 0.868], ["Zr", 0.0948, 0.777, 0.5416], ["N", 0.2041, 0.1812, 0.5107], ["O", 0.6967, 0.2286, 0.6803], ["O", 0.9478, 0.2144, 0.6815], ["Zr", 0.5963, 0.3081, 0.8363], ["O", 0.9716, 0.173, 0.9545], ["N", 0.2803, 0.7912, 0.5156], ["Zr", 0.8181, 0.1946, 0.9148], ["O", 0.542, 0.6864, 0.8699], ["O", 0.7431, 0.7436, 0.5214], ["O", 0.3317, 0.5799, 0.9197], ["Zr", 0.6425, 0.8471, 0.7568], ["Zr", 0.5532, 0.6141, 0.8115], ["O", 0.9884, 0.0783, 0.6107], ["O", 0.3311, 0.0236, 0.7642], ["O", 0.5509, 0.4584, 0.6386], ["Zr", 0.1364, 0.9151, 0.8839], ["Zr", 0.3355, 0.6033, 0.5284], ["O", 0.4853, 0.9298, 0.892], ["O", 0.9872, 0.86, 0.8436], ["O", 0.3657, 0.3547, 0.4964], ["O", 0.9256, 0.8617, 0.5687], ["N", 0.2136, 0.0421, 0.9357], ["N", 0.1359, 0.3011, 0.7939], ["Zr", 0.4194, 0.7632, 0.9066], ["O", 0.9431, 0.5972, 0.7258], ["O", 0.1686, 0.357, 0.934], ["O", 0.2504, 0.3096, 0.6442], ["Zr", 0.7203, 0.7225, 0.9315], ["O", 0.9792, 0.4273, 0.5048], ["O", 0.1035, 0.3611, 0.7092], ["O", 0.1357, 0.6312, 0.489], ["Zr", 0.1628, 0.6236, 0.9064], ["Zr", 0.377, 0.0919, 0.8986], ["O", 0.6657, 0.1185, 0.4886], ["Zr", 0.6256, 0.4638, 0.5771], ["O", 0.7802, 0.9288, 0.801]]}, "structure_after_r2scan": {"lattice_angstrom": [[11.347, 0.0, 0.0], [0.0, 11.347, 0.0], [0.0, 0.0, 30.619]], "sites_fractional": [["Al", 0.9941, 0.9895, 0.4737], ["Ga", 0.2704, 0.2539, 0.4619], ["Al", 0.0431, 0.5189, 0.4664], ["Ga", 0.2423, 0.7478, 0.4561], ["Al", 0.5477, 0.016, 0.4776], ["Ga", 0.739, 0.2156, 0.4482], ["Al", 0.5101, 0.411, 0.4894], ["Ga", 0.777, 0.7648, 0.46], ["As", 0.1387, 0.3779, 0.4169], ["As", 0.3915, 0.1143, 0.4198], ["As", 0.1207, 0.8851, 0.4165], ["As", 0.3866, 0.6164, 0.4232], ["As", 0.6209, 0.3746, 0.42], ["As", 0.8968, 0.1185, 0.4139], ["As", 0.6261, 0.8758, 0.4196], ["As", 0.8887, 0.6195, 0.4199], ["Al", 0.0082, 0.2582, 0.3703], ["Ga", 0.2558, 0.0043, 0.3713], ["Al", 0.0017, 0.752, 0.3708], ["Ga", 0.2587, 0.5063, 0.3718], ["Al", 0.4977, 0.2473, 0.371], ["Ga", 0.7517, 0.9989, 0.3709], ["Al", 0.4983, 0.7487, 0.3737], ["Ga", 0.7534, 0.5028, 0.3724], ["As", 0.1246, 0.125, 0.3243], ["As", 0.3754, 0.375, 0.3243], ["As", 0.1246, 0.625, 0.3243], ["As", 0.3754, 0.875, 0.3243], ["As", 0.6246, 0.125, 0.3243], ["As", 0.8754, 0.375, 0.3243], ["As", 0.6246, 0.625, 0.3243], ["As", 0.8754, 0.875, 0.3243], ["Al", 0.0, 0.0, 0.2779], ["Ga", 0.25, 0.25, 0.2779], ["Al", 0.0, 0.5, 0.2779], ["Ga", 0.25, 0.75, 0.2779], ["Al", 0.5, 0.0, 0.2779], ["Ga", 0.75, 0.25, 0.2779], ["Al", 0.5, 0.5, 0.2779], ["Ga", 0.75, 0.75, 0.2779], ["As", 0.1246, 0.375, 0.2316], ["As", 0.3754, 0.125, 0.2316], ["As", 0.1246, 0.875, 0.2316], ["As", 0.3754, 0.625, 0.2316], ["As", 0.6246, 0.375, 0.2316], ["As", 0.8754, 0.125, 0.2316], ["As", 0.6246, 0.875, 0.2316], ["As", 0.8754, 0.625, 0.2316], ["Al", 0.0, 0.25, 0.1853], ["Ga", 0.25, 0.0, 0.1853], ["Al", 0.0, 0.75, 0.1853], ["Ga", 0.25, 0.5, 0.1853], ["Al", 0.5, 0.25, 0.1853], ["Ga", 0.75, 0.0, 0.1853], ["Al", 0.5, 0.75, 0.1853], ["Ga", 0.75, 0.5, 0.1853], ["As", 0.1246, 0.125, 0.139], ["As", 0.3754, 0.375, 0.139], ["As", 0.1246, 0.625, 0.139], ["As", 0.3754, 0.875, 0.139], ["As", 0.6246, 0.125, 0.139], ["As", 0.8754, 0.375, 0.139], ["As", 0.6246, 0.625, 0.139], ["As", 0.8754, 0.875, 0.139], ["Al", 0.0041, 0.996, 0.091], ["Ga", 0.2476, 0.2456, 0.091], ["Al", 0.9996, 0.4988, 0.0931], ["Ga", 0.2421, 0.7563, 0.0915], ["Al", 0.4952, 0.0071, 0.0919], ["Ga", 0.7407, 0.2558, 0.0939], ["Al", 0.4997, 0.5008, 0.0914], ["Ga", 0.7568, 0.744, 0.0913], ["As", 0.1157, 0.3694, 0.045], ["As", 0.3659, 0.1182, 0.0408], ["As", 0.1123, 0.8663, 0.0385], ["As", 0.3729, 0.6328, 0.0481], ["As", 0.6116, 0.3662, 0.0415], ["As", 0.878, 0.1372, 0.051], ["As", 0.6239, 0.8806, 0.0461], ["As", 0.8881, 0.6238, 0.0443], ["Al", 0.9661, 0.2728, 0.9975], ["Ga", 0.2544, 0.9694, 0.9909], ["Al", 0.0148, 0.7317, 0.9798], ["Ga", 0.2386, 0.5094, 0.0056], ["Al", 0.4411, 0.2816, 0.9956], ["Ga", 0.7374, 0.0314, 0.0088], ["Al", 0.4735, 0.7779, 0.0026], ["Ga", 0.7686, 0.478, 0.0063], ["O", 0.7981, 0.5106, 0.5689], ["Zr", 0.8197, 0.1842, 0.6332], ["O", 0.2779, 0.993, 0.852], ["O", 0.6456, 0.6438, 0.6017], ["O", 0.5863, 0.9866, 0.7149], ["O", 0.5098, 0.7271, 0.7615], ["Zr", 0.3136, 0.4013, 0.8042], ["Zr", 0.8031, 0.5477, 0.7586], ["O", 0.5194, 0.8128, 0.639], ["Zr", 0.8172, 0.7, 0.5782], ["N", 0.2782, 0.2217, 0.8716], ["O", 0.0061, 0.5351, 0.8919], ["O", 0.6834, 0.54, 0.7103], ["O", 0.1076, 0.9562, 0.5187], ["O", 0.7336, 0.543, 0.9512], ["O", 0.3031, 0.9269, 0.671], ["O", 0.9596, 0.3035, 0.8839], ["O", 0.5132, 0.5367, 0.5258], ["O", 0.6725, 0.2908, 0.5997], ["O", 0.2566, 0.7647, 0.8792], ["O", 0.0577, 0.8671, 0.6866], ["O", 0.2385, 0.7834, 0.7548], ["O", 0.6854, 0.7854, 0.6944], ["Hf", 0.2776, 0.2934, 0.7096], ["O", 0.0977, 0.3072, 0.5769], ["O", 0.6517, 0.459, 0.8032], ["Zr", 0.043, 0.4007, 0.8369], ["O", 0.9105, 0.4732, 0.806], ["Zr", 0.8466, 0.468, 0.906], ["Zr", 0.5907, 0.168, 0.5553], ["O", 0.4284, 0.652, 0.6823], ["O", 0.7069, 0.8632, 0.5935], ["O", 0.1581, 0.7866, 0.6012], ["O", 0.7962, 0.6289, 0.879], ["O", 0.8773, 0.8882, 0.4788], ["O", 0.7945, 0.0842, 0.8651], ["O", 0.8636, 0.762, 0.963], ["Zr", 0.0644, 0.136, 0.5527], ["O", 0.5454, 0.143, 0.8689], ["O", 0.431, 0.2322, 0.941], ["Zr", 0.1219, 0.1909, 0.9122], ["Hf", 0.5968, 0.6365, 0.6672], ["N", 0.7335, 0.6922, 0.7897], ["Zr", 0.5348, 0.8087, 0.5713], ["O", 0.553, 0.7277, 0.957], ["O", 0.4425, 0.2461, 0.5915], ["O", 0.9036, 0.3243, 0.6084], ["Zr", 0.7867, 0.9534, 0.5352], ["O", 0.6005, 0.9249, 0.5231], ["Zr", 0.3348, 0.3799, 0.9125], ["O", 0.389, 0.5716, 0.799], ["O", 0.1861, 0.1395, 0.7099], ["Zr", 0.0638, 0.3285, 0.6479], ["O", 0.4317, 0.1917, 0.6908], ["Zr", 0.9734, 0.4577, 0.5672], ["N", 0.2347, 0.098, 0.5871], ["Zr", 0.193, 0.9409, 0.7298], ["N", 0.3934, 0.9226, 0.5855], ["Zr", 0.4893, 0.1062, 0.7545], ["O", 0.2124, 0.6698, 0.6793], ["Zr", 0.3355, 0.6472, 0.739], ["O", 0.729, 0.3317, 0.887], ["O", 0.6029, 0.3316, 0.5253], ["O", 0.7284, 0.8483, 0.8833], ["Zr", 0.0293, 0.2046, 0.7427], ["O", 0.0813, 0.7852, 0.9293], ["O", 0.7508, 0.096, 0.5738], ["O", 0.0357, 0.5052, 0.635], ["O", 0.8933, 0.1771, 0.7831], ["N", 0.084, 0.036, 0.7753], ["Hf", 0.8338, 0.7716, 0.8391], ["O", 0.5582, 0.0786, 0.6249], ["Zr", 0.0353, 0.6555, 0.6737], ["Zr", 0.3219, 0.7682, 0.6366], ["O", 0.721, 0.1, 0.956], ["N", 0.3678, 0.2436, 0.7765], ["O", 0.5547, 0.9612, 0.7983], ["Zr", 0.3629, 0.0579, 0.6296], ["O", 0.3598, 0.4092, 0.9823], ["O", 0.1248, 0.6047, 0.9737], ["Zr", 0.9325, 0.034, 0.8154], ["O", 0.6132, 0.1988, 0.7868], ["O", 0.9832, 0.6397, 0.5571], ["Zr", 0.237, 0.129, 0.8073], ["O", 0.904, 0.7364, 0.6382], ["Zr", 0.2957, 0.9966, 0.5332], ["O", 0.2491, 0.482, 0.5603], ["Zr", 0.6324, 0.991, 0.8549], ["O", 0.868, 0.3714, 0.97], ["Zr", 0.9603, 0.9162, 0.6358], ["O", 0.4524, 0.3935, 0.8547], ["O", 0.3643, 0.849, 0.9713], ["O", 0.2052, 0.4778, 0.8542], ["Zr", 0.2807, 0.2976, 0.5634], ["O", 0.9264, 0.0851, 0.5144], ["O", 0.3003, 0.4589, 0.7386], ["Zr", 0.5557, 0.2772, 0.6517], ["O", 0.401, 0.6779, 0.5835], ["Hf", 0.6469, 0.937, 0.6559], ["O", 0.8149, 0.9962, 0.6589], ["O", 0.4505, 0.0868, 0.517], ["O", 0.0485, 0.0731, 0.8675], ["Zr", 0.0987, 0.7763, 0.5415], ["N", 0.2101, 0.1826, 0.5126], ["O", 0.6976, 0.2241, 0.6796], ["O", 0.9482, 0.2139, 0.6814], ["Zr", 0.6015, 0.3053, 0.8364], ["O", 0.9757, 0.1691, 0.9545], ["N", 0.2843, 0.7895, 0.5159], ["Zr", 0.8221, 0.1891, 0.9147], ["O", 0.5424, 0.682, 0.8701], ["O", 0.7464, 0.7442, 0.5204], ["O", 0.3315, 0.5755, 0.9207], ["Zr", 0.6445, 0.8428, 0.7567], ["Zr", 0.5588, 0.6089, 0.812], ["O", 0.988, 0.0804, 0.6102], ["O", 0.3335, 0.0164, 0.7635], ["O", 0.5551, 0.4579, 0.638], ["Zr", 0.14, 0.9102, 0.8841], ["Zr", 0.3363, 0.5989, 0.5285], ["O", 0.4883, 0.9253, 0.8925], ["O", 0.9907, 0.852, 0.8442], ["O", 0.3658, 0.361, 0.4973], ["O", 0.9269, 0.864, 0.5678], ["N", 0.2166, 0.0377, 0.9353], ["N", 0.1344, 0.2916, 0.7955], ["Zr", 0.4213, 0.7592, 0.9071], ["O", 0.944, 0.607, 0.7245], ["O", 0.1712, 0.3511, 0.9341], ["O", 0.2491, 0.3112, 0.6437], ["Zr", 0.7218, 0.7172, 0.9324], ["O", 0.9819, 0.4277, 0.5053], ["O", 0.1044, 0.3557, 0.7106], ["O", 0.1387, 0.6301, 0.4888], ["Zr", 0.1638, 0.6199, 0.9072], ["Zr", 0.3819, 0.0882, 0.8987], ["O", 0.6691, 0.1154, 0.4888], ["Zr", 0.6295, 0.463, 0.5764], ["O", 0.7845, 0.9195, 0.8016]]}, "definitions": "The barrier for holes is the channel's valence edge less the insulator's, and that for electrons is the insulator's conduction edge less the channel's. By our own rule, the glass's valence edge passes over one filled level for every 20 anions, which in oxides usually puts it 0.2 to 0.7 eV under the highest, and with nitrogen can put it further. Its conduction edge passes over up to as many empty levels that are spread over fewer than ten atoms.", "run_times": ["r²SCAN and HSE06 on the channel's crystal in our DFT code (8 atoms): 41 s on 16 vCPUs (AMD EPYC).", "melt, quench and vibrations of the glass with PET-MAD, 6 runs (99 atoms): 1,771 to 2,598 s each on 4 vCPUs (AMD EPYC).", "r²SCAN relaxation of the glass in our DFT code, 6 runs (99 atoms): 144 to 706 s each on 16 vCPUs (AMD EPYC, Intel Xeon).", "levels of the glass in our DFT code, once with HSE06 and twice with dielectric-dependent PBE0, 6 runs (99 atoms): 232 to 446 s each on 16 vCPUs (AMD EPYC, Intel Xeon).", "melt and quench of the insulator on the channel with PET-MAD, 10 runs (227 atoms): 997 to 1,255 s each on 16 vCPUs (AMD EPYC).", "r²SCAN relaxation of the stack in our DFT code, 10 runs (227 atoms): 171 to 513 s each on 16 vCPUs (AMD EPYC, Intel Xeon)."]}